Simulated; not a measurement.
{"formula": "Y3Si4", "space_group": "Cmcm", "property": "surface energy and work function", "of": {"face": "(1 0 0)", "termination": "Y3Si4, with Y3Si4 at 2.00 Å beneath it as cut"}, "method": {"name": "r²SCAN on a slab", "program": "dft", "known_error": "In our r²SCAN tests, work functions were 0.2 eV too low on average and up to 0.7 (37 faces of 16 crystals), and five elements' mean surface energies within 21% of measurement; compounds' are untested."}, "notes": ["The surface stress is rough: in our test on one face of a metal, it went from 0.8 to 1.9 N/m with the mesh and the thickness.", "The cut breaks 25.0 Y–Si (2.93 to 3.08 Å), 8.3 Y–Y (3.60 to 3.65 Å) and 5.5 Si–Si (2.72 Å) bonds per nm², for the two new faces together.", "The slab is bare and stoichiometric. A learned potential (PET-OMat) chose its cut and starting positions, from which r²SCAN relaxed it. A reconstruction may have been missed, and no other thickness was tried."], "structure": {"cell": {"a": 3.995, "b": 10.528, "c": 13.698}, "sites": [["Y", "4c", 0, 0.024, 0.25], ["Y", "8f", 0, 0.3184, 0.0983], ["Si", "4a", 0, 0, 0], ["Si", "4c", 0, 0.7443, 0.25], ["Si", "8f", 0, 0.3938, 0.6068]], "relaxed_in": "r²SCAN", "starting_structure": "a calculated one, made by putting other elements into a structure from the Materials Project or the Crystallography Open Database and relaxing it with the learned potential PET-OMat", "slab": {"atoms": 84, "thickness_A": 12.0, "surface_cell": {"a": 10.53, "b": 13.7, "gamma": 90.0}}}, "values": {"surface_energy_J_per_m2": 1.42, "work_function_eV": 3.23, "tensile_surface_stress_averaged_over_directions_N_per_m": 1.2, "outer_atoms_move_out_from_slab_middle_A": {"Y": -0.09, "Si": {"least": -0.2, "greatest": -0.04}}}, "ground_state": {"method": "r²SCAN", "program": "dft", "energy_above_hull_meV_per_atom": 43, "magnetic_order": "none"}, "run_times": {"this_property": ["The learned potential PET-OMat, first guess at the structure, which DFT may not use (14 atoms): 7 s on 4 vCPUs (Intel Xeon).", "The learned potential PET-OMat, screening and relaxations of candidate slabs, 3 runs (at most 112 atoms): from 34 s (1 face) to 9.0 min (14 faces) on 16 vCPUs, summing to 10 min.", "r²SCAN relaxation in a fixed cell, 2 runs (cell with vacuum): 17 s (14 atoms, 100 k-points, 5 steps) and 29 s (28 atoms, 35 k-points, 7 steps) on 16 vCPUs (AMD EPYC).", "r²SCAN single point, 4 runs: from 56 s (14 atoms, 196 k-points, cell with vacuum) to 2.3 min (28 atoms, 364 k-points) on 4 vCPUs, summing to 5.9 min.", "r²SCAN single point (28 atoms, 70 k-points, cell with vacuum): 20 s on 16 vCPUs (AMD EPYC).", "r²SCAN relaxation in a fixed cell, 3 runs (cell with vacuum): from 29 s (28 atoms, 30 k-points, 5 steps) to 60 s (84 atoms, 12 k-points, 6 steps) on 16 vCPUs (AMD EPYC), summing to 2.1 min.", "r²SCAN single point, 5 runs: from 23 s (14 atoms, 728 k-points) to 54 s (84 atoms, 24 k-points, cell with vacuum) on 16 vCPUs, summing to 3.1 min.", "Together these used 4.9 vCPU-hours.", "These runs were for 5 cuts of its faces together."]}}